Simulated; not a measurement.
{"material": "amorphous Hf₆₇Y₃₃ oxide", "family": "amorphous high-κ oxides", "design": {"base": "Hf", "second": "Y", "second_percent": 33, "third": null, "third_percent": 0, "fourth": null, "fourth_percent": 0, "nitrogen": 0}, "nominal_atomic_percent": {"Hf": 23.63, "O": 64.73, "Y": 11.64}, "method": "One cell of this glass, which learned potentials quenched from the melt and DFT then relaxed. One cell's values scatter about the glass's. Springs kept the hot anions from pairing. So fast a quench leaves more disorder than a real glass has, and the composition may really crystallise or unmix. VASP then calculated the cells in r²SCAN+rVV10 at one k-point, without spin. A cell counts as relaxed if no force is over 0.15 eV/Å. A learned potential proposes how the ions follow a strain or a field, and directions in which it slides are pinned. That can leave one cell's modulus a fifth too high. The moduli are Voigt's averages, an upper bound. Neighbours are counted within 1.32 times the cation's usual distance to its three nearest anions, and their means are over the cations. The mean bond length averages each kind of bond's median. The formation energy is from the elements' crystals and molecules, whose runs had their own cutoff and k-meshes, with no correction. The electrons' responses are plain r²SCAN's. The spectrum is of independent electrons on a finer mesh, with the empty bands raised by HSE06's shift. Tauc's line is fitted where α is 30,000 to 200,000 per cm, and no gap is given where it ends well below the cells' lowest transitions. The index is at 633 nm, from ε∞ in a finite field, with that spectrum's dispersion.", "check_against_measurements": {"summary": "Against measurements on dense films and bulk glasses of oxides and oxynitrides, this method's mean error, and its root-mean-square error in a change, were: density 1% low and 5% (45 cases); Young's modulus 18% low and 21% (29 cases); index 1% high and 3% (34 cases); dielectric constant κ 3% low and 37% (76 cases); Tauc gap 13% low and 23% (31 cases, and 1 with no value). Over amorphous materials of all sorts, they were 1% high and 2% for 50 bond lengths, and 1% high and 13% for 53 coordination numbers. No formation energy or thermal conductivity was compared.", "properties": {"density": {"bar": "met", "least_change_taken_as_resolved": "12%"}, "Young's modulus": {"bar": "missed, with an error in a change of 21% (23% among films), against a bar of 11% and 64% for predicting no change", "least_change_taken_as_resolved": "26%"}, "refractive index": {"bar": "missed, with an error in a change of 4.1% among films, against a bar of 3.5% and 19% for predicting no change", "least_change_taken_as_resolved": "7%"}, "dielectric constant κ": {"bar": "missed, with an error in a change of 37% (45% among films), against a bar of 15% and 90% for predicting no change", "least_change_taken_as_resolved": "57%"}, "Tauc gap": {"bar": "missed, with an error in a change of 23%, against a bar of 9% and 39% for predicting no change", "least_change_taken_as_resolved": "26%"}, "mean bond length": {"bar": "missed, with an error in a change of 2.7% among films, against a bar of 2% and 22% for predicting no change", "least_change_taken_as_resolved": "4%"}, "mean coordination number": {"bar": "missed, with an error in a change of 13% (15% among films), against a bar of 10% and 69% for predicting no change", "least_change_taken_as_resolved": "17%"}}}, "atoms_in_the_cell": {"Hf": 24, "O": 66, "Y": 12}, "density_g_per_cm3": 8.187, "youngs_modulus_gpa": 144.569, "mean_coordination": 6.556, "mean_bond_length_angstrom": 2.183, "formation_energy_ev_per_atom": -3.796, "static_dielectric_constant": 19.388, "refractive_index": 2.065, "tauc_gap_ev": 5.406, "bulk_modulus_gpa": 112.03, "shear_modulus_gpa": 56.256, "electronic_dielectric_constant": 4.142, "hse06_gap_between_levels_at_gamma_ev": 4.893, "failures": [], "structure_from_the_learned_potential": {"cubic_cell_side_angstrom": 10.932, "positions_angstrom": {"Hf": [[10.754, 6.916, 8.71], [0.51, 8.524, 3.495], [7.028, 0.948, 4.511], [0.357, 1.5, 7.865], [7.703, 6.421, 7.545], [10.871, 5.788, 1.079], [2.011, 10.039, 9.035], [2.418, 10.409, 1.949], [2.236, 4.615, 9.109], [6.378, 8.673, 5.806], [3.167, 4.84, 2.87], [1.04, 6.295, 5.736], [4.489, 1.956, 3.065], [5.824, 4.719, 5.293], [9.667, 0.363, 2.981], [4.259, 7.113, 7.671], [5.934, 6.707, 2.441], [0.114, 2.135, 0.366], [5.387, 9.904, 9.333], [8.931, 5.861, 4.458], [8.631, 3.963, 9.607], [3.677, 7.98, 4.303], [5.691, 2.252, 7.766], [3.023, 3.139, 6.006]], "O": [[9.886, 4.025, 0.396], [3.919, 5.826, 9.266], [1.264, 4.669, 2.259], [4.327, 9.047, 6.004], [0.109, 2.359, 6.083], [3.014, 6.917, 6.185], [6.363, 0.419, 8.231], [9.725, 6.88, 10.634], [7.656, 2.852, 8.201], [0.423, 7.676, 1.675], [3.854, 8.63, 2.195], [9.689, 0.263, 7.799], [7.759, 10.829, 2.809], [5.769, 8.273, 3.949], [0.282, 7.821, 6.868], [6.45, 2.328, 2.975], [5.097, 0.251, 4.105], [0.319, 10.152, 2.184], [2.161, 9.526, 0.213], [3.961, 3.339, 1.61], [4.145, 0.516, 1.602], [3.775, 0.124, 9.357], [10.309, 2.212, 2.361], [6.6, 2.581, 5.772], [10.436, 4.966, 5.565], [9.382, 5.296, 8.237], [5.343, 8.335, 10.714], [7.169, 8.105, 1.751], [7.742, 4.965, 6.108], [4.67, 2.957, 9.412], [8.464, 9.441, 10.283], [9.735, 0.565, 0.487], [10.061, 2.481, 9.297], [1.722, 3.359, 10.536], [4.376, 3.652, 4.23], [10.242, 9.912, 4.451], [8.92, 7.833, 8.195], [3.433, 8.538, 8.832], [6.279, 10.887, 10.804], [6.871, 5.572, 1.063], [2.041, 3.031, 7.791], [2.665, 1.773, 4.366], [4.182, 5.942, 1.368], [1.311, 6.102, 10.311], [2.268, 9.624, 3.975], [1.585, 10.839, 7.215], [4.459, 6.098, 3.936], [1.164, 0.833, 9.738], [4.587, 4.13, 6.843], [5.768, 6.481, 6.398], [7.305, 3.18, 10.907], [6.969, 5.603, 9.278], [0.457, 8.785, 9.304], [2.041, 4.521, 4.854], [8.085, 7.557, 5.718], [1.934, 7.019, 3.88], [6.947, 5.472, 3.673], [1.187, 5.623, 7.76], [10.423, 7.22, 4.519], [9.417, 5.724, 2.466], [8.946, 3.806, 4.081], [8.987, 1.356, 4.629], [4.158, 1.532, 6.657], [7.433, 10.294, 5.781], [1.721, 1.286, 1.356], [6.099, 8.309, 7.972]], "Y": [[3.302, 1.783, 10.746], [8.071, 3.849, 2.045], [10.423, 9.244, 0.236], [5.953, 9.928, 1.81], [9.6, 9.36, 6.511], [5.455, 4.562, 10.694], [3.282, 7.571, 0.112], [8.881, 3.063, 6.215], [8.233, 0.58, 9.691], [3.164, 10.905, 5.614], [7.565, 7.51, 10.617], [0.246, 3.354, 4.048]]}}, "structure_relaxed_by_dft": {"cubic_cell_side_angstrom": 10.912, "positions_angstrom": {"Hf": [[10.748, 6.891, 8.689], [0.516, 8.49, 3.478], [7.018, 0.944, 4.508], [0.361, 1.497, 7.858], [7.695, 6.402, 7.536], [10.855, 5.772, 1.069], [2.015, 10.02, 9.013], [2.406, 10.384, 1.951], [2.27, 4.592, 9.086], [6.379, 8.647, 5.794], [3.153, 4.842, 2.877], [1.043, 6.267, 5.719], [4.476, 1.951, 3.063], [5.807, 4.711, 5.275], [9.639, 0.354, 2.976], [4.259, 7.104, 7.648], [5.934, 6.693, 2.436], [0.112, 2.139, 0.354], [5.383, 9.899, 9.309], [8.914, 5.844, 4.46], [8.6, 3.975, 9.599], [3.677, 7.963, 4.297], [5.667, 2.268, 7.75], [3.0, 3.123, 5.992]], "O": [[9.863, 4.032, 0.379], [3.928, 5.841, 9.264], [1.259, 4.645, 2.24], [4.327, 9.016, 6.014], [0.144, 2.355, 6.064], [3.012, 6.902, 6.155], [6.339, 0.432, 8.199], [9.705, 6.876, 10.615], [7.624, 2.861, 8.195], [0.458, 7.658, 1.648], [3.837, 8.62, 2.199], [9.65, 0.289, 7.779], [7.729, 10.809, 2.804], [5.759, 8.257, 3.94], [0.285, 7.796, 6.856], [6.441, 2.332, 2.985], [5.083, 0.256, 4.12], [0.314, 10.129, 2.177], [2.173, 9.527, 0.199], [3.953, 3.336, 1.604], [4.127, 0.512, 1.606], [3.77, 0.137, 9.318], [10.254, 2.217, 2.337], [6.573, 2.576, 5.77], [10.412, 4.944, 5.573], [9.378, 5.276, 8.214], [5.34, 8.36, 10.726], [7.18, 8.085, 1.761], [7.719, 4.945, 6.102], [4.614, 2.994, 9.376], [8.405, 9.446, 10.256], [9.722, 0.561, 0.472], [10.034, 2.481, 9.276], [1.712, 3.355, 10.512], [4.356, 3.64, 4.229], [10.209, 9.866, 4.43], [8.906, 7.813, 8.199], [3.446, 8.534, 8.812], [6.236, 0.014, 10.779], [6.875, 5.558, 1.064], [2.039, 3.005, 7.789], [2.651, 1.76, 4.341], [4.177, 5.942, 1.374], [1.311, 6.081, 10.278], [2.261, 9.592, 3.981], [1.573, 10.818, 7.195], [4.467, 6.078, 3.94], [1.162, 0.832, 9.72], [4.549, 4.149, 6.83], [5.766, 6.476, 6.379], [7.283, 3.149, 10.893], [6.967, 5.582, 9.273], [0.464, 8.761, 9.286], [2.034, 4.516, 4.831], [8.09, 7.537, 5.713], [1.95, 6.977, 3.844], [6.945, 5.465, 3.676], [1.211, 5.596, 7.733], [10.42, 7.186, 4.512], [9.416, 5.698, 2.474], [8.928, 3.784, 4.094], [8.982, 1.339, 4.626], [4.14, 1.538, 6.642], [7.427, 10.273, 5.779], [1.705, 1.281, 1.353], [6.104, 8.285, 7.964]], "Y": [[3.3, 1.772, 10.731], [8.074, 3.814, 2.056], [10.384, 9.24, 0.218], [5.939, 9.906, 1.779], [9.582, 9.356, 6.512], [5.435, 4.549, 10.699], [3.266, 7.557, 0.11], [8.878, 3.056, 6.22], [8.193, 0.626, 9.679], [3.157, 10.875, 5.608], [7.551, 7.499, 10.587], [0.241, 3.34, 4.025]]}}, "run_times": ["melt and quench on the learned potential PET-MAD-S 1.6 (with VASP's single points, to correct its pressure), 5 runs (102 atoms): 7,553 to 11,276 s each on 4 vCPUs (AMD EPYC).", "r²SCAN+rVV10 relaxation in VASP, 6 runs (102 atoms): 364 to 629 s each on 16 vCPUs (AMD EPYC, Intel Xeon).", "r²SCAN response to a field in VASP, 4 runs (102 atoms): 1,213 to 3,642 s each on 16 vCPUs (AMD EPYC, Intel Xeon).", "r²SCAN+rVV10 force constants in VASP, 4 runs (102 atoms): 538 to 817 s each on 16 vCPUs (AMD EPYC, Intel Xeon).", "r²SCAN+rVV10 elastic constants in VASP, 5 runs (102 atoms): 798 to 1,591 s each on 16 vCPUs (AMD EPYC, Intel Xeon).", "HSE06 levels in VASP, 4 runs (102 atoms): 257 to 813 s each on 16 vCPUs (AMD EPYC).", "r²SCAN optical spectrum in VASP, 4 runs (102 atoms): 841 to 1,230 s each on 16 vCPUs (AMD EPYC).", "melt and quench on the learned potential PET-MAD-S 1.6 (102 atoms): 3,647 s on 4 vCPUs (Intel Xeon).", "r²SCAN+rVV10 elastic constants in VASP, with no result: 1,536 s on 16 vCPUs (Intel Xeon)."]}